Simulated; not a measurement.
{"formula": "YTi2Al20", "space_group": "Fd-3m", "property": "optical response and colour of a metal", "method": {"name": "r²SCAN", "program": "dft", "known_error": "In our tests on 21 metals, its reflectance near 633 nm missed the measured one by 4 percentage points in the median, but by 19 to 28 in copper, TiN and AuAl₂, and in an earlier test by 38 in VN."}, "notes": ["The spectrum is that of independent particles, without local fields or spin–orbit coupling. The free electrons' damping isn't calculated, but taken as 0.1 eV. The transitions between bands are smeared by 0.1 eV, and their lifetimes, which would smooth peaks and dips, are left out.", "A reflectance is a flat surface's at normal incidence, and the colour is that of its mirror reflection in daylight. They and ε are means over polarisations. The film is free-standing and has that mean ε, and the sunlight is AM1.5G. The sphere is far smaller than the wavelength, and a value for a range is a mean over photon energy.", "The lowest plasmon is taken as the first energy at which ε₁ rises through zero with an ε₂ under 2, or under 5 if that zero is sharp. The strongest peak of energy loss can lie far higher. Over 8 eV ε₁ often grazes zero, so the plasmon can be many eV wide, and another zero could have counted. Its energy hasn't been tested against measurement."], "values": {"unscreened_plasma_energy_of_free_electrons_eV": 3.02, "lowest_plasmon_eV": 15.98, "interband_onset_eV": null, "reflectance_percent": {"450 nm": 68, "550 nm": 71, "633 nm": 72, "650 nm": 72}, "permittivity_at_633_nm": {"ε1": -17, "ε2": 30}, "interband_ε2": {"0.5 eV": 120, "0.75 eV": 140, "1 eV": 110, "1.25 eV": 72, "1.5 eV": 46, "2 eV": 29, "3 eV": 17, "5 eV": 7.3}, "plasmonic_quality_−ε1/ε2_at_633_nm": 0.59, "colour_CIELAB": {"L*": 87, "a*": 0, "b*": 3, "C*": 3}, "sunlight_absorbed_by_an_opaque_piece_percent": 26, "daylight_through_a_10_nm_film_percent": 14, "absorption_of_a_small_sphere_in_water_um2_per_um3": {"400 to 700 nm": 10, "700 to 1350 nm": 2.1}, "mean_interband_ε2_from_800_to_2500_nm": 97}, "structure": {"origin_choice": 2, "cell": {"a": 14.566}, "sites": [["Y", "8a", 0.125, 0.125, 0.125], ["Ti", "16d", 0.5, 0.5, 0.5], ["Al", "16c", 0, 0, 0], ["Al", "48f", 0.4864, 0.125, 0.125], ["Al", "96g", 0.0595, 0.0595, 0.3249]], "relaxed_in": "r²SCAN", "starting_structure": "a guess, made by putting other elements into another crystal's structure, and relaxing or resizing it with learned potentials"}, "ground_state": {"method": "r²SCAN", "program": "dft", "energy_above_hull_meV_per_atom": 2, "magnetic_order": "none"}, "notes_on_the_results": {"notes": ["The mean ε₁ first rises through zero at 0.50 eV, but with an ε₂ of 126 that is too damped to count as a plasmon. The lowest zero that is sharp, or has little loss, is the plasmon at 15.98 eV.", "The mean ε₂ of the transitions between bands is already over 1 at 0.3 eV, the lowest energy that is looked at, so no onset is given. A clear window, in which it stays under 1 just above the plasmon, is looked for only where the plasmon lies under 5 eV.", "The absorption of a small sphere of it in water has no strong, clear peak between 0.5 and 5 eV, but rises to 43 μm² per μm³ by 5 eV. The sphere's plasmon needs ε₁ near −3.5 and a small ε₂."]}, "run_times": {"this_property": ["r²SCAN single point with independent-particle optics (46 atoms, 5×5×5 k-mesh, 355 bands, k·p interpolation between the k-points): 58 s on 16 vCPUs (AMD EPYC)."]}}